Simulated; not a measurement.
{"formula": "MoO(PO4)", "space_group": "Cc", "property": "infrared spectrum", "method": {"name": "r²SCAN+U (U = 2.7 eV on Mo), from the harmonic vibrations at Γ and the Born charges, with those charges from Berry phases, and with the electronic permittivity in HSE06", "program": "dft", "known_error": "In our tests of r²SCAN on 200 measured infrared and Raman lines of 41 crystals, half of the frequencies were within 1.6% and nine in ten within 7%, soft ones worst, but no intensity was compared with a measurement; none of those tests was on a magnet."}, "notes": ["In our tests HSE06's electronic permittivity was 5% below the measured one in MnO, and 7 to 25% below PBEsol+U's in four oxides.", "By symmetry, the optical modes are 19A′ + 20A″, seen in both Raman and infrared spectra.", "Only a few kinds of bond are examined in naming a mode's motion, so it may also stretch others.", "The lines are at their harmonic, transverse frequencies. Stability away from Γ wasn't calculated. Intensities are areas, averaged over directions and for a mole of the formula as it's written. A relative one has the largest as 100. Brackets give the direction of the field that is absorbed. Only the main shares of the kinetic energy are given.", "The remaining notes are on the crystal's structure and ground state.", "The gap in r²SCAN+U may be too narrow, but a U on Mo or W can also open a gap in a crystal that is really a metal.", "r²SCAN+U can choose the wrong magnetic order, or give one to a crystal that really has none.", "A U can give moments to a compound with one d electron that really has none, as it does the metal SrVO₃, and VO₂, whose ions really pair."], "caution": "The crystal's structure or ground state is in some doubt; see the notes after the results.", "structure": {"cell": {"a": 7.456, "b": 7.125, "c": 7.38, "beta": 117.78}, "sites": [["Mo", "4a", 0, 0.2311, 0], ["P", "4a", 0.2071, 0.3667, 0.7092], ["O", "4a", 0.0513, 0.4933, 0.5417], ["O", "4a", 0.1019, 0.2342, 0.7935], ["O", "4a", 0.2131, 0.1681, 0.212], ["O", "4a", 0.3104, 0.2391, 0.6181], ["O", "4a", 0.3667, 0.4866, 0.8818]], "relaxed_in": "r²SCAN+U (U = 2.7 eV on Mo)", "starting_structure": "a calculated one from the Materials Project"}, "values": {"infrared_active_lines": 39, "strongest_line_cm-1": 978, "its_intensity_km_per_mol": 2334, "total_intensity_km_per_mol": 8922, "highest_polar_longitudinal_frequency_cm-1": 1185, "lines": [{"frequency_cm-1": 112, "symmetry": "A″ (∥ b)", "relative_intensity": 0, "raman_active": true, "kinetic_energy": "O 86%"}, {"frequency_cm-1": 139, "symmetry": "A′ (⊥ b)", "relative_intensity": 0, "raman_active": true, "kinetic_energy": "Mo 60%, O 34%"}, {"frequency_cm-1": 143, "symmetry": "A″ (∥ b)", "relative_intensity": 0, "raman_active": true, "kinetic_energy": "O 80%"}, {"frequency_cm-1": 147, "symmetry": "A″ (∥ b)", "relative_intensity": 0, "raman_active": true, "kinetic_energy": "O 70%, Mo 23%"}, {"frequency_cm-1": 169, "symmetry": "A′ (⊥ b)", "relative_intensity": 0, "raman_active": true, "kinetic_energy": "O 98%"}, {"frequency_cm-1": 192, "symmetry": "A″ (∥ b)", "relative_intensity": 0, "raman_active": true, "kinetic_energy": "O 62%, Mo 30%"}, {"frequency_cm-1": 197, "symmetry": "A′ (⊥ b)", "relative_intensity": 2, "raman_active": true, "kinetic_energy": "O 87%"}, {"frequency_cm-1": 217, "symmetry": "A″ (∥ b)", "relative_intensity": 0, "raman_active": true, "kinetic_energy": "O 59%, Mo 30%"}, {"frequency_cm-1": 222, "symmetry": "A′ (⊥ b)", "relative_intensity": 2, "raman_active": true, "kinetic_energy": "O 73%, Mo 17%"}, {"frequency_cm-1": 262, "symmetry": "A″ (∥ b)", "relative_intensity": 2, "raman_active": true, "kinetic_energy": "Mo 57%, O 43%"}, {"frequency_cm-1": 271, "symmetry": "A′ (⊥ b)", "relative_intensity": 2, "raman_active": true, "kinetic_energy": "O 89%"}, {"frequency_cm-1": 293, "symmetry": "A′ (⊥ b)", "relative_intensity": 7, "raman_active": true, "kinetic_energy": "O 83%, Mo 16%"}, {"frequency_cm-1": 296, "symmetry": "A″ (∥ b)", "relative_intensity": 2, "raman_active": true, "kinetic_energy": "O 87%"}, {"frequency_cm-1": 298, "symmetry": "A′ (⊥ b)", "relative_intensity": 4, "raman_active": true, "kinetic_energy": "O 65%, P 26%"}, {"frequency_cm-1": 309, "symmetry": "A′ (⊥ b)", "relative_intensity": 15, "raman_active": true, "kinetic_energy": "O 64%, Mo 36%"}, {"frequency_cm-1": 327, "symmetry": "A″ (∥ b)", "relative_intensity": 0, "raman_active": true, "kinetic_energy": "O 95%"}, {"frequency_cm-1": 355, "symmetry": "A″ (∥ b)", "relative_intensity": 2, "raman_active": true, "kinetic_energy": "O 86%"}, {"frequency_cm-1": 371, "symmetry": "A′ (⊥ b)", "relative_intensity": 3, "raman_active": true, "kinetic_energy": "O 93%"}, {"frequency_cm-1": 402, "symmetry": "A″ (∥ b)", "relative_intensity": 9, "raman_active": true, "kinetic_energy": "Mo 46%, O 45%"}, {"frequency_cm-1": 420, "symmetry": "A′ (⊥ b)", "relative_intensity": 26, "raman_active": true, "kinetic_energy": "O 86%"}, {"frequency_cm-1": 440, "symmetry": "A″ (∥ b)", "relative_intensity": 2, "raman_active": true, "kinetic_energy": "O 92%"}, {"frequency_cm-1": 456, "symmetry": "A′ (⊥ b)", "relative_intensity": 0, "raman_active": true, "kinetic_energy": "O 99%"}, {"frequency_cm-1": 462, "symmetry": "A″ (∥ b)", "relative_intensity": 10, "raman_active": true, "kinetic_energy": "O 95%"}, {"frequency_cm-1": 524, "symmetry": "A″ (∥ b)", "relative_intensity": 0, "raman_active": true, "kinetic_energy": "O 54%, P 45%"}, {"frequency_cm-1": 538, "symmetry": "A′ (⊥ b)", "relative_intensity": 2, "raman_active": true, "kinetic_energy": "O 46%, P 39%, Mo 15%"}, {"frequency_cm-1": 604, "symmetry": "A′ (⊥ b)", "relative_intensity": 0, "raman_active": true, "kinetic_energy": "O 65%, P 29%"}, {"frequency_cm-1": 618, "symmetry": "A″ (∥ b)", "relative_intensity": 0, "raman_active": true, "kinetic_energy": "O 66%, P 30%"}, {"frequency_cm-1": 623, "symmetry": "A′ (⊥ b)", "relative_intensity": 2, "raman_active": true, "kinetic_energy": "O 65%, P 32%"}, {"frequency_cm-1": 644, "symmetry": "A″ (∥ b)", "relative_intensity": 0, "raman_active": true, "kinetic_energy": "O 65%, P 30%"}, {"frequency_cm-1": 886, "symmetry": "A′ (⊥ b)", "relative_intensity": 56, "raman_active": true, "kinetic_energy": "O 88%"}, {"frequency_cm-1": 968, "symmetry": "A″ (∥ b)", "relative_intensity": 0, "raman_active": true, "kinetic_energy": "O 79%"}, {"frequency_cm-1": 978, "symmetry": "A′ (⊥ b)", "relative_intensity": 100, "raman_active": true, "kinetic_energy": "O 59%, P 41%", "motion": "stretches P–O"}, {"frequency_cm-1": 990, "symmetry": "A′ (⊥ b)", "relative_intensity": 51, "raman_active": true, "kinetic_energy": "O 65%, P 35%", "motion": "stretches P–O"}, {"frequency_cm-1": 995, "symmetry": "A″ (∥ b)", "relative_intensity": 76, "raman_active": true, "kinetic_energy": "O 61%, P 39%", "motion": "stretches P–O"}, {"frequency_cm-1": 1009, "symmetry": "A″ (∥ b)", "relative_intensity": 0, "raman_active": true, "kinetic_energy": "O 67%, P 33%", "motion": "stretches P–O"}, {"frequency_cm-1": 1025, "symmetry": "A′ (⊥ b)", "relative_intensity": 0, "raman_active": true, "kinetic_energy": "O 65%, P 35%", "motion": "stretches P–O"}, {"frequency_cm-1": 1042, "symmetry": "A″ (∥ b)", "relative_intensity": 5, "raman_active": true, "kinetic_energy": "O 97%", "motion": "stretches P–O"}, {"frequency_cm-1": 1061, "symmetry": "A′ (⊥ b)", "relative_intensity": 1, "raman_active": true, "kinetic_energy": "O 99%", "motion": "stretches P–O"}, {"frequency_cm-1": 1144, "symmetry": "A″ (∥ b)", "relative_intensity": 0, "raman_active": true, "kinetic_energy": "O 72%, P 27%", "motion": "stretches P–O"}]}, "ground_state": {"method": "r²SCAN+U", "program": "dft", "energy_above_hull_meV_per_atom": 6, "magnetic_order": "antiferromagnetic"}, "notes_on_the_results": {"notes": ["The Born charges, as means over directions and each element's atoms, are 5.40 for Mo, 4.82 for P and −2.04 for O. A line's dipole needn't follow from the mean Born charges, since their principal values run from 3.90 to 6.63 for Mo and from −4.44 to −0.60 for O.", "The remaining notes are on the crystal's structure and ground state.", "The crystal lies 6 meV per atom above another structure of this formula, one from the Materials Project in space group P4/n."]}, "run_times": {"this_property": ["r²SCAN+U finite-difference Γ-point phonons with their ground state (28 atoms, 48 k-points, spin-polarised): 9.8 min on 16 vCPUs (AMD EPYC).", "r²SCAN+U single point with Berry-phase polarisation, 37 runs (28 atoms, 4×4×4 k-mesh, spin-polarised): 44 s to 4.5 min each on 4 vCPUs, summing to 63 min.", "r²SCAN+U single point with Berry-phase polarisation, 3 runs (28 atoms, 4×4×4 k-mesh, spin-polarised): 4 s each on one H100 GPU, summing to 12 s.", "r²SCAN+U single point with Berry-phase polarisation, 3 runs (28 atoms, 4×4×4 k-mesh, spin-polarised): 26 to 32 s each on 16 vCPUs, summing to 89 s.", "HSE06 single point (28 atoms, 16 k-points, spin-polarised): 5.2 min on 16 vCPUs (Intel Xeon 6975P-C).", "HSE06 DFPT permittivity and Born charges with their ground state (28 atoms, 16 k-points, further k-points of its own for the field's response, spin-polarised): 6.6 min on 32 vCPUs (AMD EPYC).", "Together these used 12 vCPU-hours and 12 s of an H100."]}}